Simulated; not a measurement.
{"formula": "FeAl2", "space_group": "I4/mmm", "property": "surface energy and work function", "of": {"face": "(0 0 1)", "termination": "Al, with Fe at 1.30 Å beneath it as cut"}, "method": {"name": "r²SCAN on a slab", "program": "dft", "known_error": "In our r²SCAN tests on four faces of Fe and Ni, work functions were 0.25 to 1.0 eV too low, and Fe's mean surface energy matched measurement; other magnets' are untested."}, "notes": ["Those differ slightly, which adds to the error of any difference between the runs, and can by itself fail a check.", "The slab was started in the crystal's magnetic order, and no other was tried at the face.", "The surface stress is rough: in our test on one face of a metal, it went from 0.8 to 1.9 N/m with the mesh and the thickness.", "The moments are sizes, for each element's outermost atoms, however deep those lie. Each is within a sphere whose radius is about 0.4 of its atom's shortest bond, so a change in that bond at the face changes the value by that alone.", "The cut breaks 44.5 Al–Al (2.67 Å) and 22.3 Fe–Al (2.92 Å) bonds per nm², for the two new faces together.", "The slab is bare and stoichiometric. A learned potential (PET-OMat) chose its cut and starting positions, from which r²SCAN relaxed it. A reconstruction may have been missed, and no other thickness was tried.", "The remaining notes are on the crystal's structure and ground state.", "r²SCAN can give a metal moments that are too large, or that the real one lacks, and can choose the wrong order."], "caution": "The crystal's structure or ground state is in some doubt; see the notes after the results.", "values": {"surface_energy_J_per_m2": 1.6, "work_function_eV": 3.32, "tensile_surface_stress_averaged_over_directions_N_per_m": 3.0, "outer_atoms_move_out_from_slab_middle_A": {"Al": 0.04}, "moment_within_spheres_of_topmost_atoms_μB": {"Fe": 1.32}, "their_moment_within_spheres_in_the_crystal_μB": {"Fe": 0.91}}, "structure": {"cell": {"a": 2.998, "c": 8.444}, "sites": [["Fe", "2a", 0, 0, 0], ["Al", "4e", 0, 0, 0.3462]], "relaxed_in": "r²SCAN", "starting_structure": "a calculated one, made by putting other elements into a structure from the Materials Project or the Crystallography Open Database and relaxing it with the learned potential PET-OMat", "slab": {"atoms": 18, "thickness_A": 12.7, "surface_cell": {"a": 4.24, "b": 4.24, "gamma": 90.0}}}, "ground_state": {"method": "r²SCAN", "program": "dft", "energy_above_hull_meV_per_atom": 0, "magnetic_order": "antiferromagnetic"}, "notes_on_the_results": {"notes": ["The remaining notes are on the crystal's structure and ground state.", "Learned potentials relaxed some other structures of this formula and put them higher, and DFT didn't calculate them, so one may still be lower."]}, "run_times": {"this_property": ["The learned potential PET-OMat, first guess at the structure, which DFT may not use (6 atoms): 8 s on 4 vCPUs (AMD EPYC).", "The learned potential PET-OMat, screening and relaxations of candidate slabs, 3 runs (at most 96 atoms): from 24 s (1 face) to 1.7 min (12 faces) on 16 vCPUs (AMD EPYC), summing to 2.8 min.", "r²SCAN relaxation in a fixed cell (18 atoms, 81 k-points, spin-polarised, cell with vacuum, 4 steps): 16 s on 16 vCPUs (AMD EPYC).", "r²SCAN single point, 2 runs (spin-polarised): 40 s (18 atoms, 169 k-points, cell with vacuum) and 43 s (6 atoms, 2,704 k-points) on 4 vCPUs (Intel Xeon).", "r²SCAN relaxation in a fixed cell, 2 runs (spin-polarised, cell with vacuum): 30 s (18 atoms, 81 k-points, 5 steps) and 1.9 min (24 atoms, 56 k-points, 9 steps) on 16 vCPUs.", "r²SCAN single point, 3 runs (spin-polarised): from 9 s (6 atoms, 2,704 k-points) to 52 s (18 atoms, 169 k-points, cell with vacuum) on 16 vCPUs (AMD EPYC), summing to 85 s.", "r²SCAN single point (24 atoms, 120 k-points, spin-polarised, cell with vacuum): 3.8 min on 16 vCPUs (AMD EPYC).", "r²SCAN single point with band energies (24 atoms, 120 k-points, bands at 38 k-points, spin-polarised, cell with vacuum): 83 s on 16 vCPUs (AMD EPYC).", "Together these used 3.3 vCPU-hours.", "These runs were for 3 cuts of its faces together."]}}